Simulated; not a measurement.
{"formula": "Cu2Mn3Ti(PO4)6", "space_group": "P1", "property": "relaxed structure and formation energy", "method": {"name": "r²SCAN+U (U = 3 eV on Cu, 1.7 eV on Mn and 1.4 eV on Ti)", "program": "dft", "known_error": "On oxides, oxysalts and halides of mono- and divalent Cu in our tests, each left out of the fit of its elements' energies, it missed measured formation enthalpies by 0.02 eV per atom on average. Its competing phases and elements may have used any of our builds. Put on one zero, their energies agreed within 0.13 meV per atom in nine of ten, but about one magnetic run in fifty ended in another state."}, "notes": ["A learned potential took the relaxation's first steps, and DFT finished it. No distortion of lower symmetry was looked for, except any that an order of spins or orbitals brings, so the crystal may be unstable against one.", "The hull is built from a list of measured and predicted phases of these elements, in the same method. Most of those were relaxed by a learned potential and then loosely by DFT, which in a few left the potential's cell as it was.", "The energies of the metals with a U, and of O₂, F₂ and Cl₂, each have a shift that is fitted to measured formation enthalpies.", "A label such as Cu1 counts that element's sites, in the structure's order.", "The formation energy is relative to Cu's fitted energy, Mn's fitted energy, Ti's fitted energy, black P (measured enthalpies usually start from red P or else from white P, which lies higher) and O₂'s fitted energy.", "In our tests on ten oxides and oxychlorides of divalent Cu, the gap in r²SCAN with a U missed measured ones by 0.4 eV on average, and was from 1.0 too narrow to 0.4 too wide.", "r²SCAN+U can choose the wrong magnetic order, or give one to a crystal that really has none.", "Where Cu is beyond divalent, the gap and the moments can be false: r²SCAN with a U gave both to LaCuO₃, whose films are paramagnetic metals (Wang et al., arXiv:2504.07369, 2025).", "With a U, an order of the d orbitals can distort a crystal far more than it really does."], "caution": "Some of these results are doubtful; see the notes after them.", "values": {"formation_energy_eV_per_atom": -2.238, "energy_above_hull_meV_per_atom": 48, "band_gap_eV": 0.98, "gap_is_direct": true, "least_direct_gap_eV": 0.98, "density_g_per_cm3": 3.53, "volume_Å3_per_atom": 11.88, "magnetic_order": "ferrimagnetic", "kind_of_order_is_decided_in_this_method": true, "net_moment_μB_per_formula_unit": 5.0, "dimensions_of_bonding": 3, "is_polar": true, "nearest_neighbours_Å": {"P–O": 1.49, "Mn–O": 1.83, "Ti–O": 1.85, "Cu–O": 1.95}, "neighbours": {"Cu1": "6 O (4 at 1.98 to 2.12 and 2 at 2.40 to 2.65 Å)", "Cu2": "6 O at 1.95 to 2.33 Å", "Mn1 and Mn2": "6 O (5 at 1.86 to 2.09 and 1 at 2.43 to 2.46 Å) [MnO₆ octahedron, uneven bonds, angles 71 to 107°]", "Mn3": "6 O at 1.83 to 1.98 Å [MnO₆ octahedron, angles 76 to 100°]", "Ti": "6 O at 1.85 to 2.05 Å [TiO₆ octahedron, uneven bonds, angles 75 to 99°]", "P1, P2, P3, P4, P5 and P6": "4 O at 1.49 to 1.58 Å", "O1, O5 and O9": "1 P at 1.52 to 1.54 Å and 1 Ti at 1.85 to 1.90 Å (P–O–Ti 151 to 161°)", "O2 and O6": "1 P at 1.58 Å, 1 Ti at 2.05 Å and 1 Cu at 1.98 to 2.10 Å", "O3, O11 and O14": "1 P at 1.54 to 1.55 Å, 1 Mn at 1.87 to 1.89 Å (P–O–Mn 129 to 137°) and 1 Cu at 2.30 to 2.40 Å", "O4, O8, O12, O13 and O21": "1 P at 1.49 to 1.51 Å and 1 Mn at 1.88 to 2.09 Å (P–O–Mn 143 to 157°)", "O7 and O18": "1 P at 1.52 Å, 1 Cu at 1.95 to 1.96 Å (P–O–Cu 150 to 151°) and 1 Mn at 2.43 to 2.46 Å", "O10, O15, O19 and O23": "1 P at 1.54 to 1.58 Å, 1 Mn at 1.97 to 1.98 Å and 1 Cu at 1.99 to 2.12 Å", "O16, O17, O20 and O24": "1 P at 1.50 to 1.54 Å and 1 Mn at 1.83 to 1.86 Å (P–O–Mn 149 to 159°)", "O22": "1 P at 1.54 Å, 1 Ti at 1.91 Å (P–O–Ti 140°) and 1 Cu at 2.65 Å"}, "shortest_distances_of_other_pairs_Å": {"Cu–Mn": 2.93, "Cu–Ti": 2.99}, "lowest_mixture_of_other_formulas": [{"formula": "MnPO4", "space_group": "P2_1/c", "share_of_atoms": 0.333, "formation_energy_eV_per_atom": -2.34, "structure_is_by_analogy": true}, {"formula": "Cu2P2O7", "space_group": "C2/c", "share_of_atoms": 0.306, "formation_energy_eV_per_atom": -1.918, "structure_is_from": "the Materials Project"}, {"formula": "TiP2O7", "space_group": "P2_1/c", "share_of_atoms": 0.278, "formation_energy_eV_per_atom": -2.761, "structure_is_by_analogy": true}, {"formula": "MnO2", "space_group": "P4_2/mnm", "share_of_atoms": 0.083, "formation_energy_eV_per_atom": -1.836, "structure_is_from": "the Materials Project"}], "energy_above_that_mixture_meV_per_atom": 48}, "structure": {"cell": {"a": 8.121, "b": 8.385, "c": 8.449, "alpha": 116.8, "beta": 92.35, "gamma": 118.28}, "sites": [["Cu", "1a", 0, 0, 0], ["Cu", "1a", 0.4878, 0.9851, 0.4873], ["Mn", "1a", 0.3538, 0.2823, 0.6405], ["Mn", "1a", 0.6262, 0.6942, 0.3324], ["Mn", "1a", 0.8464, 0.2738, 0.1322], ["Ti", "1a", 0.1303, 0.6976, 0.8383], ["P", "1a", 0.0268, 0.7679, 0.2333], ["P", "1a", 0.2448, 0.5073, 0.453], ["P", "1a", 0.4331, 0.1976, 0.9488], ["P", "1a", 0.556, 0.7832, 0.0257], ["P", "1a", 0.7276, 0.4583, 0.5082], ["P", "1a", 0.9481, 0.2029, 0.7444], ["O", "1a", 0.0198, 0.4369, 0.8194], ["O", "1a", 0.0487, 0.8119, 0.0703], ["O", "1a", 0.0896, 0.343, 0.2546], ["O", "1a", 0.1043, 0.1642, 0.6805], ["O", "1a", 0.175, 0.6204, 0.6036], ["O", "1a", 0.2252, 0.0047, 0.9148], ["O", "1a", 0.2257, 0.9131, 0.3874], ["O", "1a", 0.2972, 0.3772, 0.4954], ["O", "1a", 0.3878, 0.8002, 0.9647], ["O", "1a", 0.416, 0.6887, 0.4427], ["O", "1a", 0.4365, 0.1731, 0.7565], ["O", "1a", 0.4516, 0.3973, 0.0929], ["O", "1a", 0.5444, 0.5887, 0.8783], ["O", "1a", 0.547, 0.8047, 0.2155], ["O", "1a", 0.5571, 0.2777, 0.5212], ["O", "1a", 0.5934, 0.1648, 0.9994], ["O", "1a", 0.6707, 0.5838, 0.4643], ["O", "1a", 0.75, 0.0545, 0.5897], ["O", "1a", 0.7627, 0.9829, 0.0668], ["O", "1a", 0.798, 0.3413, 0.3588], ["O", "1a", 0.8785, 0.817, 0.3046], ["O", "1a", 0.8835, 0.6214, 0.7039], ["O", "1a", 0.93, 0.1659, 0.9111], ["O", "1a", 0.9504, 0.5312, 0.1497]], "relaxed_in": "r²SCAN+U (U = 3 eV on Cu, 1.7 eV on Mn and 1.4 eV on Ti)", "before_relaxation": {"source": "a calculated one from the Materials Project", "space_group": "R3", "cell": {"a": 8.577, "c": 20.993}, "sites": [["Cu", "3a", 0, 0, 0], ["Cu", "3a", 0, 0, 0.4986], ["Mn", "3a", 0, 0, 0.1419], ["Mn", "3a", 0, 0, 0.6424], ["Mn", "3a", 0, 0, 0.8566], ["Ti", "3a", 0, 0, 0.3561], ["P", "9b", 0.0004, 0.7072, 0.2483], ["P", "9b", 0.0011, 0.2902, 0.7496], ["O", "9b", 0.0053, 0.805, 0.1872], ["O", "9b", 0.0057, 0.1978, 0.6881], ["O", "9b", 0.0199, 0.1846, 0.4196], ["O", "9b", 0.0234, 0.8391, 0.9218], ["O", "9b", 0.1416, 0.4694, 0.4778], ["O", "9b", 0.1451, 0.6683, 0.9752], ["O", "9b", 0.1713, 0.6875, 0.2443], ["O", "9b", 0.1723, 0.4821, 0.7444]]}}, "notes_on_the_results": {"notes": ["The crystal's relaxation began in space group R3 with 36 atoms in the primitive cell, and didn't keep that symmetry.", "Through its 6 O, Cu1 shares faces with 1 Mn and 1 Ti, and corners with 6 P. Through its 6 O, Cu2 shares faces with 2 Mn, and corners with 6 P. Through its 6 O, each Mn shares a face with 1 Cu, and corners with 6 P. Through its 6 O, Ti shares a face with 1 Cu, and corners with 6 P. Through its 4 O, each P shares corners with 2 Cu, 3 Mn and 1 Ti.", "No other structure of this formula was found to lie lower.", "Occupations of the d shells' natural orbitals, out of 1 for each spin, with U = 3 eV on Cu and 1.7 eV on Mn and 1.4 eV on Ti: Cu2, majority 1.00 × 2, 0.99 × 3 and minority 1.00 × 3, 0.99, 0.24; Cu1, majority 1.00 × 3, 0.99 × 2 and minority 1.00 × 3, 0.99, 0.28; Mn1, majority 0.99 × 3, 0.98, 0.41 and minority 0.23, 0.13, 0.09, 0.07, 0.06; Mn3, majority 0.99 × 3, 0.46, 0.45 and minority 0.30, 0.28, 0.16, 0.14, 0.12. Other sites are left out.", "The electrons with a U may settle in several states, and this is the lowest that a search found in this cell. The orbitals with a U have less symmetry than the starting structure, and the atoms were free to follow.", "The band gap is direct, at the zone-boundary point k = (0.5, −0.5, 0). Both edges of the gap belong to the minority spin. The valence bands are as high at the zone-boundary point k = (0, 0.5, 0), to within 0.01 eV. Here k is in the reciprocal axes of the conventional cell."]}, "run_times": {"relaxation_and_ground_state": ["The learned potential PET-OMat, first guess at the structure, which DFT may not use (36 atoms): 18 s on 4 vCPUs (AMD EPYC).", "r²SCAN+U single point, 25 runs (spin-polarised): from 53 s (36 atoms, 3×3×3 k-mesh) to 22 min (72 atoms, 60 k-points) on 16 vCPUs (AMD EPYC), summing to 1.9 h.", "r²SCAN+U search for the lowest filling of the orbitals, 3 runs (36 atoms, spin-polarised, light settings): from 67 s (8 k-points) to 17 min (9 k-points) on 4 vCPUs (AMD EPYC), summing to 24 min.", "r²SCAN+U single point, 57 runs (spin-polarised): from 20 s (36 atoms, 3×3×3 k-mesh, light settings) to 4.9 min (72 atoms, 32 k-points, light settings) on 16 vCPUs, summing to 2.0 h.", "r²SCAN+U relaxation, 2 runs (36 atoms, spin-polarised): 3.1 min (48 k-points, 14 steps) and 15 min (98 k-points, 31 steps) on 16 vCPUs (AMD EPYC).", "r²SCAN+U single point with band energies, 3 runs (36 atoms, 120 k-points, spin-polarised): from 2.6 min (bands at 59 k-points) to 4.5 min (bands at 199 k-points) on 16 vCPUs, summing to 9.9 min.", "Together these used 73 vCPU-hours."]}}